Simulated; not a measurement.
{"formula": "Li8As2Se", "space_group": "Immm", "property": "refractive index and optical absorption", "method": {"name": "r²SCAN by independent particles, moved to HSE06's gap, without excitons, local fields, phonons or spin–orbit coupling", "program": "dft", "known_error": "In our tests on 54 crystals with direct gaps over 1.2 eV, it missed the refractive index measured below the gap by 3% on average, while Abbe numbers were about a quarter too high, and absorption near the edge was often only half the measured."}, "notes": ["The onsets share the error of HSE06's gap. In our tests on 150 semiconductors to which it gave 1 to 4 eV, HSE06 missed the measured gap by 0.3 eV on average, and was up to about 1 eV too narrow in ionic ones.", "Coordinates of k are in the reciprocal axes of the conventional cell.", "The remaining notes are on the crystal's structure and ground state.", "The gap in r²SCAN is typically 20 to 30% too narrow, by our tests."], "caution": "Some of these results are doubtful; see the notes after them.", "values": {"refractive_index_at_long_wavelengths": 2.52, "electronic_permittivity": 6.34, "refractive_index_at_589_nm": 2.75, "refractive_index_at_589_nm_by_polarisation": {"along a": 2.68, "along b": 2.81, "along c": 2.74}, "birefringence_at_long_wavelengths": 0.073, "birefringence_at_589_nm": 0.13, "abbe_number": null, "onset_of_direct_absorption_at_1_per_μm_eV": 2.55, "onset_above_band_gap_eV": 0.71, "onset_of_direct_absorption_at_10_per_μm_eV": 3.48, "direct_absorption_at_589_nm_per_μm": 0.053, "efficiency_of_an_ideal_solar_cell_0.5_μm_thick_by_direct_absorption_percent": 8.9}, "structure": {"cell": {"a": 4.317, "b": 6.021, "c": 13.064}, "sites": [["Li", "4g", 0, 0.278, 0], ["Li", "4i", 0, 0, 0.1871], ["Li", "8l", 0, 0.2357, 0.3463], ["As", "4j", 0.5, 0, 0.324], ["Se", "2b", 0, 0.5, 0.5]], "relaxed_in": "r²SCAN", "starting_structure": "a calculated one from the Alexandria database"}, "ground_state": {"method": "r²SCAN", "program": "dft", "energy_above_hull_meV_per_atom": 38, "magnetic_order": "none"}, "notes_on_the_results": {"notes": ["Every transition is moved up by 0.18 eV, which makes the least direct gap 1.84 eV, as in HSE06. That is also its band gap.", "The transition across r²SCAN's least direct gap, at the zone-boundary point k = (0, 0, 1), is forbidden or nearly so: its Kane energy 2|p|²/m is under 0.01 eV. The first transition at that point whose mean Kane energy is 1 eV or more lies 1.87 eV higher.", "Direct absorption that is under 1 per μm, but can still matter in a thick piece, begins at the least direct gap of 1.84 eV.", "Some polarisation reaches 1 per μm at 2.48 eV, and at 3.03 eV all of them do, a spread of 0.55 eV. By axis, it is first reached at 3.03 eV along a, 2.48 eV along b and 2.66 eV along c.", "Up to 9 eV, the mean ε₂, smoothed by 0.1 eV, has a peak of 17 at 4.7 eV.", "Light of 589 nm lies above the direct gap, so the index there is the real part of a complex one, which we haven't tested and which can change fast with the wavelength. The mean index rises by 0.2370 from 656 to 486 nm, for an Abbe number of 7.4, which doesn't count, since the crystal absorbs at or near those wavelengths.", "Sunlight (AM1.5G) offers 18.5 mA/cm² above the band gap of 1.84 eV, of which a film 500 nm thick on a mirror, with no reflection at its front, absorbs 6.4. With only the radiative loss of a perfect absorber with that gap, a film's efficiency would be 8.9%."]}, "run_times": {"this_property": ["HSE06 single point with band energies (11 atoms, 72 k-points, bands at 1 k-point): 11 s on 16 vCPUs (Intel Xeon).", "r²SCAN single point with independent-particle optics (11 atoms, 120 k-points, 60-point k-mesh for the optics, 71 bands, k·p interpolation between the k-points): 31 s on 4 vCPUs (Intel Xeon).", "r²SCAN single point with independent-particle optics (11 atoms, 120 k-points, 1 k-point for the optics, 17 empty bands): 10 s on 4 vCPUs (Intel Xeon).", "Together these used 5.7 vCPU-minutes."]}}